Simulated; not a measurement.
{"formula": "YCu3Rh4O12", "space_group": "Im-3", "property": "relaxed structure and formation energy", "method": {"name": "r²SCAN", "program": "dft", "known_error": "On oxides and halides in our tests, it missed measured formation enthalpies by 0.07 eV per atom and volumes by 1% on average. Its competing phases and elements may have used any of our builds. Put on one zero, their energies agreed within 0.13 meV per atom in nine of ten, but about one magnetic run in fifty ended in another state."}, "notes": ["A learned potential took the relaxation's first steps, and DFT finished it. No distortion of lower symmetry was looked for, except any that an order of spins or orbitals brings, so the crystal may be unstable against one.", "The hull is built from a list of measured and predicted phases of these elements, in the same method. Most of those were relaxed by a learned potential and then loosely by DFT, which in a few left the potential's cell as it was.", "In our tests the cohesive energies of 22 transition metals missed by 0.4 eV per atom on average, and a compound carries its elements' errors in proportion.", "Our list of phases has no other structure of this formula, so none was compared.", "r²SCAN binds monovalent Cu in oxides too weakly against divalent Cu and the metal, by about 0.1 eV for each Cu atom in our test against measurement. So it makes Cu₂O unstable against CuO and Cu, though the real one is stable.", "r²SCAN puts Cu's and Ag's filled d levels too high, so such a compound's gap is typically 0.8 to 1.5 eV too narrow, and can close."], "caution": "Some of these results are doubtful; see the notes after them.", "values": {"formation_energy_eV_per_atom": -1.246, "energy_above_hull_meV_per_atom": 26, "cohesive_energy_eV_per_atom": 4.83, "band_gap_eV": 0.06, "gap_is_direct": false, "least_direct_gap_eV": 0.15, "density_g_per_cm3": 7.23, "volume_Å3_per_atom": 10.15, "magnetic_order": "none", "dimensions_of_bonding": 3, "is_polar": false, "nearest_neighbours_Å": {"Cu–O": 1.88, "Rh–O": 2.0, "Y–O": 2.56}, "neighbours": {"Y": "12 O at 2.56 Å [YO₁₂ icosahedron]", "Cu": "4 O at 1.88 Å [CuO₄ square, angles 80 to 100°]", "Rh": "6 O at 2.00 Å [RhO₆ octahedron]", "O": "1 Cu at 1.88 Å, 2 Rh at 2.00 Å and 1 Y at 2.56 Å"}, "shortest_distances_of_other_pairs_Å": {"Y–Rh": 3.21, "Cu–Rh": 3.21, "Y–Cu": 3.7, "Cu–Cu": 3.7, "Rh–Rh": 3.7}, "lowest_mixture_of_other_formulas": [{"formula": "RhO2", "space_group": "P4_2/mnm", "share_of_atoms": 0.45, "formation_energy_eV_per_atom": -0.956, "structure_is_from": "the Materials Project"}, {"formula": "CuO", "space_group": "C2/c", "share_of_atoms": 0.3, "formation_energy_eV_per_atom": -0.771, "structure_is_from": "the Materials Project"}, {"formula": "YRhO3", "space_group": "Pnma", "share_of_atoms": 0.25, "formation_energy_eV_per_atom": -2.443, "structure_is_from": "the Materials Project"}], "energy_above_that_mixture_meV_per_atom": 26}, "structure": {"cell": {"a": 7.404}, "sites": [["Y", "2a", 0, 0, 0], ["Cu", "6b", 0, 0.5, 0.5], ["Rh", "8c", 0.25, 0.25, 0.25], ["O", "24g", 0, 0.1631, 0.3049]], "relaxed_in": "r²SCAN", "before_relaxation": {"source": "a calculated one from the Alexandria database", "space_group": "Im-3", "cell": {"a": 7.511}, "sites": [["Y", "2a", 0, 0, 0], ["Cu", "6b", 0, 0.5, 0.5], ["Rh", "8c", 0.25, 0.25, 0.25], ["O", "24g", 0, 0.1624, 0.3022]]}}, "notes_on_the_results": {"notes": ["With a gap as narrow as this crystal's, r²SCAN can put the wrong valley lowest, as it does in Ge.", "Through its 12 O, Y shares faces with 8 Rh, and edges with 6 Cu. Through its 4 O, Cu shares edges with 2 Y, and corners with 8 Rh. Through its 6 O, Rh shares faces with 2 Y, and corners with 6 Cu and 6 Rh (Rh–O–Rh 135°).", "The formation energy is relative to hcp Y (ferromagnetic in r²SCAN, unlike the real metal; the moments lower that metal by about 40 meV per Y atom), fcc Cu, fcc Rh and O₂ molecules.", "No lower state came from starting with parallel or opposed spins.", "The band gap is indirect, from Γ to H. The least direct gap lies at H."]}, "run_times": {"relaxation_and_ground_state": ["The learned potential PET-MAD, first guess at the structure, which DFT may not use (20 atoms): 10 s on 4 vCPUs (AMD EPYC).", "r²SCAN single point, 8 runs (20 atoms): from 8 s (108 k-points, light settings) to 26 s (8×8×8 k-mesh) on 4 vCPUs (Intel Xeon), summing to 2.0 min.", "r²SCAN single point, 7 runs (spin-polarised, light settings): from 5 s (20 atoms, 5×5×5 k-mesh) to 15 s (40 atoms, 54 k-points) on 16 vCPUs (AMD EPYC), summing to 57 s.", "r²SCAN relaxation (20 atoms, 6×6×6 k-mesh, 5 steps): 8 s on 16 vCPUs (AMD EPYC).", "r²SCAN single point with band energies (20 atoms, 6×6×6 k-mesh, bands at 64 k-points): 19 s on 16 vCPUs (Intel Xeon).", "r²SCAN single point with band energies (20 atoms, 6×6×6 k-mesh, bands at 4 k-points): 17 s on 4 vCPUs (Intel Xeon).", "Together these used 32 vCPU-minutes."]}}